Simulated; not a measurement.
{"formula": "TlZnI3", "space_group": "P1", "property": "electric field gradients and quadrupole couplings", "method": {"name": "r²SCAN+rVV10", "program": "dft", "known_error": "In our tests on 74 crystals, 83 quadrupole couplings of various elements lay typically 10% from the measured ones, and within 25% four times in five, though small ones can be far off."}, "notes": ["The gradients are for atoms at rest. Vzz is the tensor's principal value of largest size. A coupling is the size of eQVzz/h, for the isotope's tabulated quadrupole moment Q (Stone, IAEA, INDC(NDS)-0833, 2021). A site's number counts its element's sites in the structure's order.", "Spin–orbit coupling is left out, which can move the gradients at and beside Tl and I. In our tests it moved some heavy elements' by next to nothing, and Bi's in Bi₂Se₃ by over half.", "We haven't compared a gradient at Tl1 and Tl2 with measurement, so the known error doesn't cover it.", "The remaining notes are on the crystal's structure and ground state.", "Without spin–orbit coupling, the gap in r²SCAN+rVV10 of a halide of Tl or Pb is typically about 10% too narrow.", "With spin–orbit coupling a gap in r²SCAN+rVV10 is usually too narrow, so it needn't be nearer the real one than the gap without."], "caution": "Some of these results are doubtful; see the notes after them.", "structure": {"cell": {"a": 7.046, "b": 6.985, "c": 8.304, "alpha": 76.19, "beta": 89.24, "gamma": 82.96}, "sites": [["Tl", "1a", 0, 0, 0], ["Tl", "1a", 0.4884, 0.1772, 0.4944], ["Zn", "1a", 0.459, 0.4642, 0.909], ["Zn", "1a", 0.9531, 0.5573, 0.6068], ["I", "1a", 0.2942, 0.5527, 0.1619], ["I", "1a", 0.302, 0.6643, 0.622], ["I", "1a", 0.4854, 0.0881, 0.9247], ["I", "1a", 0.7681, 0.794, 0.3597], ["I", "1a", 0.8141, 0.5625, 0.9044], ["I", "1a", 0.9774, 0.1989, 0.5687]], "relaxed_in": "r²SCAN+rVV10", "starting_structure": "a calculated one from the Open Quantum Materials Database"}, "values": {"sites": {"Tl1": {"Vzz_1e21_V_per_m2": 11.0, "asymmetry": 0.48}, "Tl2": {"Vzz_1e21_V_per_m2": 7.63, "asymmetry": 0.47}, "Zn1": {"Vzz_1e21_V_per_m2": -2.68, "asymmetry": 0.93, "isotope": "67Zn", "quadrupole_coupling_size_MHz": 7.91, "highest_NQR_line_MHz": 2.12}, "Zn2": {"Vzz_1e21_V_per_m2": 2.71, "asymmetry": 0.79, "isotope": "67Zn", "quadrupole_coupling_size_MHz": 7.99, "highest_NQR_line_MHz": 2.19}, "I1": {"Vzz_1e21_V_per_m2": 35.5, "asymmetry": 0.75, "Vzz_axis": "towards a neighbouring Zn", "isotope": "127I", "quadrupole_coupling_size_MHz": 591, "highest_NQR_line_MHz": 163}, "I2": {"Vzz_1e21_V_per_m2": -29.8, "asymmetry": 0.79, "Vzz_axis": "at 88° to its shortest bond (to Zn)", "isotope": "127I", "quadrupole_coupling_size_MHz": 496, "highest_NQR_line_MHz": 136}, "I3": {"Vzz_1e21_V_per_m2": 27.2, "asymmetry": 0.17, "Vzz_axis": "along b (towards a neighbouring Zn)", "isotope": "127I", "quadrupole_coupling_size_MHz": 453, "highest_NQR_line_MHz": 135}, "I4": {"Vzz_1e21_V_per_m2": 37.3, "asymmetry": 0.38, "Vzz_axis": "towards a neighbouring Zn", "isotope": "127I", "quadrupole_coupling_size_MHz": 621, "highest_NQR_line_MHz": 181}, "I5": {"Vzz_1e21_V_per_m2": -27.3, "asymmetry": 0.81, "Vzz_axis": "at 89° to its shortest bond (to Zn)", "isotope": "127I", "quadrupole_coupling_size_MHz": 454, "highest_NQR_line_MHz": 124}, "I6": {"Vzz_1e21_V_per_m2": 27.5, "asymmetry": 0.32, "Vzz_axis": "towards a neighbouring Zn", "isotope": "127I", "quadrupole_coupling_size_MHz": 457, "highest_NQR_line_MHz": 135}}}, "ground_state": {"method": "r²SCAN+rVV10", "program": "dft", "energy_above_hull_meV_per_atom": 27, "magnetic_order": "none"}, "notes_on_the_results": {"notes": ["By Löwdin's projections, I1's p orbital along the axis of Vzz holds 1.71 electrons, and the two across it 1.87 each on average; I2's p orbital along the axis of Vzz holds 1.90 electrons, and the two across it 1.78 each on average; I4's p orbital along the axis of Vzz holds 1.69 electrons, and the two across it 1.87 each on average. These counts move charge from anions to cations, so they compare only between sites with like neighbours, and to about 0.03 electron. In our tests an imbalance of under 0.2 electron followed the gradient poorly.", "Where the asymmetry is near 1, Vzz's sign and axis say little.", "The remaining notes are on the crystal's structure and ground state.", "The crystal's relaxation moved far from the starting structure."]}, "run_times": {"this_property": ["r²SCAN+rVV10 single point with electric field gradients (10 atoms, 120 k-points): 21 s on 16 vCPUs (AMD EPYC).", "r²SCAN+rVV10 single point (10 atoms, 120 k-points): 24 s on 16 vCPUs (AMD EPYC).", "Together these used 12 vCPU-minutes."]}}